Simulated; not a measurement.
{"formula": "SrIn2Te2Se2", "space_group": "Cccm", "property": "spin–orbit splittings at the band edges", "method": {"name": "r²SCAN with spin–orbit coupling", "program": "dft", "known_error": "In our tests on 11 semiconductors with no atom heavier than tellurium, r²SCAN's split-off energies were typically 5% under the measured ones (in Carrier and Wei, arXiv:cond-mat/0403409), while its gaps are usually too narrow, and its spin splittings have had only one test against measurement (Sakano et al., arXiv:1205.3005)."}, "notes": ["The bands, and so the gap, were made self-consistent with spin–orbit coupling, with no atom moved.", "The crystal has an inversion, which with time reversal keeps every level twofold, so no band's spins are split.", "Coordinates of k are in the reciprocal axes of the conventional cell.", "The remaining notes are on the crystal's structure and ground state.", "The gap in r²SCAN+rVV10 is typically 20 to 30% too narrow, by our tests."], "values": {"r²SCAN_gap_without_the_coupling_eV": 1.74, "r²SCAN_gap_with_the_coupling_eV": 1.68, "valence_top_at": "near k = (0, 0, 0.33)", "conduction_bottom_at": "near k = (0.53, 0, 0)", "valence_spin_splitting_meV": 0, "valence_spin_splitting_coefficient_α_eV_Å": 0, "conduction_spin_splitting_meV": 0, "conduction_spin_splitting_coefficient_α_eV_Å": 0}, "structure": {"cell": {"a": 6.984, "b": 11.494, "c": 11.385}, "sites": [["Sr", "4a", 0, 0, 0.25], ["In", "8l", 0.0122, 0.263, 0], ["Te", "8l", 0.2348, 0.9342, 0], ["Se", "8k", 0.25, 0.25, 0.1774]], "relaxed_in": "r²SCAN+rVV10", "starting_structure": "a calculated one, made by putting other elements into a structure from the Materials Project or the Crystallography Open Database and relaxing it with the learned potential PET-OMat"}, "ground_state": {"method": "r²SCAN+rVV10", "program": "dft", "energy_above_hull_meV_per_atom": 40, "magnetic_order": "none"}, "notes_on_the_results": {"notes": ["Without the coupling, neither edge is a threefold level that lies clear of the other bands, so no split-off energy is given."]}, "run_times": {"this_property": ["r²SCAN single point, 2 runs (14 atoms): 16 s (24 k-points) and 27 s (96 k-points) on 4 vCPUs (Intel Xeon Platinum 8488C).", "r²SCAN single point with band energies, 4 runs (14 atoms, 24 k-points): from 9 s (bands at 6 k-points) to 50 s (bands at 44 k-points) on 4 vCPUs (Intel Xeon), summing to 2.3 min.", "r²SCAN+SOC single point with band energies (14 atoms, 24 k-points, with a search for the band edges over many further k-points): 33 s on 16 vCPUs (AMD EPYC).", "Together these used 21 vCPU-minutes."]}}